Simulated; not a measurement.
{"formula": "Gd3Al5O12", "space_group": "Ia-3d", "property": "surface energy and band edges", "of": {"face": "(1 1 0)", "terminations": ["O, with GdAlO at 0.49 Å and O at 0.85 Å beneath it as cut", "O, with O at 0.84 Å beneath it as cut"]}, "method": {"name": "r²SCAN on a slab", "program": "dft"}, "notes": ["The cut isn't flat, but goes round some atoms.", "The cut breaks 11.6 Gd–O (2.34 to 2.48 Å) and 7.7 Al–O (1.77 to 1.93 Å) bonds per nm², for the two new faces together.", "The slab's two sides differ, so its energy and stress are their means, and any pair of numbers is in the order of the terminations.", "The slab is bare and stoichiometric. A learned potential (PET-OMat, with Tb for Gd) chose its cut.", "The remaining notes are on the crystal's structure and ground state.", "The gap in r²SCAN is typically 20 to 30% too narrow, by our tests.", "r²SCAN can choose the wrong magnetic order, or give one to a crystal that really has none."], "caution": "Some of these results are doubtful; see the notes after them.", "values": {"mean_surface_energy_J_per_m2": null, "ionisation_energy_eV": null, "electron_affinity_eV": null}, "structure": {"cell": {"a": 12.107}, "sites": [["Gd", "24c", 0.125, 0, 0.25], ["Al", "16a", 0, 0, 0], ["Al", "24d", 0.375, 0, 0.25], ["O", "96h", 0.0317, 0.049, 0.6483]], "relaxed_in": "r²SCAN", "starting_structure": "a calculated one from the Materials Project", "slab": {"atoms": 240, "thickness_A": 25.7, "surface_cell": {"a": 10.48, "b": 10.48, "gamma": 109.5}}}, "ground_state": {"method": "r²SCAN", "program": "dft", "energy_above_hull_meV_per_atom": 0, "magnetic_order": "antiferromagnetic", "kind_of_order_is_decided_in_this_method": false}, "notes_on_the_results": {"notes": ["As cut, the slab has an electric field inside, from a polar cut or from charge that passes between its sides, and it wasn't relaxed. Another termination of this face needn't have one. Such a field tilts a slab's levels, and makes its energy depend on its thickness. So its figures are unreliable, and none is given as a value.", "The remaining notes are on the crystal's structure and ground state.", "The magnetic order is undecided, since the lowest states are too close to rank with confidence.", "The gap depends on the order: in r²SCAN and on the same k-points, another state, with a net moment of 7.0 μB per formula unit, has a gap that is 0.13 eV narrower."], "on_the_method": {"known_error": "None applies, since it gives no value."}}, "run_times": {"this_property": ["The learned potential PET-OMat, first guess at the structure, which DFT may not use (80 atoms): 14 s on 4 vCPUs (AMD EPYC).", "The learned potential PET-OMat, screening and relaxations of candidate slabs, 4 runs: from 8 s (at most 96 atoms) to 6.3 min (at most 200 atoms, 1 face) on 16 vCPUs, summing to 12 min.", "r²SCAN single point, 8 runs (spin-polarised): from 52 s (80 atoms, 12 k-points) to 11 min (240 atoms, 4 k-points, cell with vacuum) on 16 vCPUs (AMD EPYC), summing to 40 min.", "r²SCAN single point, 5 runs (spin-polarised): from 8.0 min (80 atoms, 288 k-points) to 83 min (240 atoms, 36 k-points, cell with vacuum) on 32 vCPUs, summing to 3.1 h.", "r²SCAN relaxation in a fixed cell, 2 runs (4 k-points, spin-polarised, cell with vacuum): 12 min (160 atoms, 21 steps) and 12 min (240 atoms, 7 steps) on 16 vCPUs (AMD EPYC).", "r²SCAN single point with band energies, 2 runs (spin-polarised): 28 s (80 atoms, 2×2×2 k-mesh, bands at 1 k-point) and 18 min (240 atoms, 4 k-points, bands at 14 k-points, cell with vacuum) on 16 vCPUs (AMD EPYC).", "HSE06 single point with band energies (80 atoms, 2×2×2 k-mesh, bands at 1 k-point, spin-polarised): 2.2 min on 32 vCPUs (Intel Xeon).", "HSE06 single point (160 atoms, 4 k-points, spin-polarised, cell with vacuum): 9.2 h on 32 vCPUs (Intel Xeon).", "Together these used 422 vCPU-hours.", "These runs were for 4 cuts of its faces together."]}}